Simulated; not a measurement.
{"material": "amorphous Al₅₀Si₅₀ oxide", "family": "amorphous high-κ oxides", "design": {"base": "Al", "second": "Si", "second_percent": 50, "third": null, "third_percent": 0, "fourth": null, "fourth_percent": 0, "nitrogen": 0}, "nominal_atomic_percent": {"Al": 18.18, "O": 63.64, "Si": 18.18}, "method": "One cell of this glass, which learned potentials quenched from the melt and DFT then relaxed. One cell's values scatter about the glass's. Springs kept the hot anions from pairing. So fast a quench leaves more disorder than a real glass has, and the composition may really crystallise or unmix. VASP then calculated the cells in r²SCAN+rVV10 at one k-point, without spin. A cell counts as relaxed if no force is over 0.15 eV/Å. A learned potential proposes how the ions follow a strain or a field, and directions in which it slides are pinned. That can leave one cell's modulus a fifth too high. The moduli are Voigt's averages, an upper bound. Neighbours are counted within 1.32 times the cation's usual distance to its three nearest anions, and their means are over the cations. The mean bond length averages each kind of bond's median. The formation energy is from the elements' crystals and molecules, whose runs had their own cutoff and k-meshes, with no correction. The electrons' responses are plain r²SCAN's. The spectrum is of independent electrons on a finer mesh, with the empty bands raised by HSE06's shift. Tauc's line is fitted where α is 30,000 to 200,000 per cm, and no gap is given where it ends well below the cells' lowest transitions. The index is at 633 nm, from ε∞ in a finite field, with that spectrum's dispersion.", "check_against_measurements": {"summary": "Against measurements on dense films and bulk glasses of oxides and oxynitrides, this method's mean error, and its root-mean-square error in a change, were: density 1% low and 5% (45 cases); Young's modulus 18% low and 21% (29 cases); index 1% high and 3% (34 cases); dielectric constant κ 3% low and 37% (76 cases); Tauc gap 13% low and 23% (31 cases, and 1 with no value). Over amorphous materials of all sorts, they were 1% high and 2% for 50 bond lengths, and 1% high and 13% for 53 coordination numbers. No formation energy or thermal conductivity was compared.", "properties": {"density": {"bar": "met", "least_change_taken_as_resolved": "12%"}, "Young's modulus": {"bar": "missed, with an error in a change of 21% (23% among films), against a bar of 11% and 64% for predicting no change", "least_change_taken_as_resolved": "26%"}, "refractive index": {"bar": "missed, with an error in a change of 4.1% among films, against a bar of 3.5% and 19% for predicting no change", "least_change_taken_as_resolved": "7%"}, "dielectric constant κ": {"bar": "missed, with an error in a change of 37% (45% among films), against a bar of 15% and 90% for predicting no change", "least_change_taken_as_resolved": "57%"}, "Tauc gap": {"bar": "missed, with an error in a change of 23%, against a bar of 9% and 39% for predicting no change", "least_change_taken_as_resolved": "26%"}, "mean bond length": {"bar": "missed, with an error in a change of 2.7% among films, against a bar of 2% and 22% for predicting no change", "least_change_taken_as_resolved": "4%"}, "mean coordination number": {"bar": "missed, with an error in a change of 13% (15% among films), against a bar of 10% and 69% for predicting no change", "least_change_taken_as_resolved": "17%"}}}, "atoms_in_the_cell": {"Al": 18, "O": 63, "Si": 18}, "density_g_per_cm3": 2.493, "youngs_modulus_gpa": 87.542, "mean_coordination": 4.083, "mean_bond_length_angstrom": 1.697, "formation_energy_ev_per_atom": -3.049, "static_dielectric_constant": 4.994, "refractive_index": 1.533, "tauc_gap_ev": 6.404, "bulk_modulus_gpa": 60.832, "shear_modulus_gpa": 34.735, "electronic_dielectric_constant": 2.323, "hse06_gap_between_levels_at_gamma_ev": 6.034, "failures": [], "structure_from_the_learned_potential": {"cubic_cell_side_angstrom": 11.016, "positions_angstrom": {"Al": [[7.879, 7.129, 3.24], [6.829, 9.312, 10.469], [3.251, 7.321, 0.995], [6.08, 0.978, 0.891], [9.082, 8.297, 1.269], [6.622, 9.95, 2.458], [3.422, 5.382, 2.803], [4.513, 3.327, 5.089], [3.49, 5.804, 5.604], [6.573, 5.37, 4.814], [9.711, 3.546, 6.871], [9.13, 10.432, 9.652], [10.496, 2.369, 9.332], [2.703, 0.888, 4.973], [0.947, 6.914, 7.505], [0.961, 5.236, 5.116], [9.145, 8.071, 7.426], [0.364, 6.332, 2.292]], "O": [[5.427, 9.799, 7.404], [6.05, 1.672, 10.365], [6.611, 5.139, 6.518], [9.027, 7.369, 4.475], [4.14, 6.361, 10.913], [9.639, 4.006, 8.67], [7.825, 0.811, 4.575], [5.059, 5.964, 8.486], [1.923, 6.003, 6.433], [6.376, 7.052, 4.142], [4.152, 4.009, 2.092], [6.105, 7.884, 9.998], [3.633, 2.793, 10.113], [7.449, 0.621, 2.115], [10.614, 7.726, 1.661], [6.612, 5.413, 10.556], [0.516, 6.673, 4.116], [2.331, 2.371, 1.466], [7.923, 5.124, 3.684], [2.731, 0.502, 10.868], [3.528, 2.238, 4.023], [4.943, 4.893, 4.343], [3.384, 9.962, 8.918], [6.049, 10.181, 0.756], [8.776, 6.593, 8.234], [9.955, 0.239, 3.04], [7.415, 10.242, 9.07], [10.575, 7.574, 6.433], [1.763, 1.94, 6.022], [7.884, 9.036, 6.787], [3.036, 8.917, 0.423], [2.061, 6.18, 1.781], [10.346, 4.919, 2.519], [0.966, 0.028, 7.753], [4.833, 1.432, 1.955], [0.976, 2.52, 10.17], [7.975, 8.865, 2.577], [8.311, 2.913, 6.157], [4.502, 1.168, 8.215], [4.219, 7.063, 2.581], [9.584, 1.02, 9.86], [7.991, 6.766, 1.446], [9.324, 5.697, 10.618], [5.341, 9.328, 3.467], [5.719, 3.425, 8.479], [4.114, 4.371, 6.589], [0.996, 9.789, 10.049], [1.59, 0.165, 3.845], [10.032, 9.363, 8.47], [3.447, 10.886, 6.18], [4.043, 7.406, 5.16], [10.658, 2.177, 7.543], [5.869, 2.368, 5.452], [7.242, 0.667, 7.021], [9.001, 2.674, 3.159], [10.971, 9.214, 4.35], [1.521, 8.467, 7.843], [8.615, 9.287, 10.941], [2.501, 4.949, 4.28], [8.095, 4.136, 1.298], [10.647, 4.493, 5.823], [0.262, 6.083, 8.839], [10.613, 0.485, 5.551]], "Si": [[10.508, 7.764, 4.789], [0.55, 1.156, 6.68], [8.602, 1.121, 3.205], [5.438, 6.429, 10.001], [0.068, 10.807, 4.143], [2.353, 2.08, 10.866], [5.456, 4.709, 7.556], [6.976, 10.166, 7.461], [9.763, 5.627, 9.066], [3.707, 2.496, 2.323], [4.929, 7.832, 3.889], [4.966, 2.253, 9.326], [0.68, 9.639, 8.475], [8.921, 4.214, 2.712], [7.298, 1.739, 5.82], [4.098, 10.717, 7.642], [7.945, 5.47, 0.412], [2.602, 10.01, 10.359]]}}, "structure_relaxed_by_dft": {"cubic_cell_side_angstrom": 11.002, "positions_angstrom": {"Al": [[7.873, 7.129, 3.242], [6.825, 9.295, 10.456], [3.246, 7.314, 1.012], [6.07, 0.964, 0.883], [9.076, 8.297, 1.273], [6.617, 9.946, 2.469], [3.442, 5.366, 2.811], [4.501, 3.322, 5.078], [3.485, 5.798, 5.606], [6.566, 5.361, 4.796], [9.688, 3.549, 6.861], [9.123, 10.418, 9.637], [10.475, 2.383, 9.315], [2.702, 0.884, 4.957], [0.953, 6.907, 7.501], [0.962, 5.22, 5.114], [9.135, 8.066, 7.411], [0.375, 6.323, 2.298]], "O": [[5.419, 9.776, 7.388], [6.047, 1.651, 10.339], [6.597, 5.136, 6.5], [9.02, 7.353, 4.475], [4.122, 6.361, 10.898], [9.614, 4.006, 8.659], [7.805, 0.796, 4.567], [5.049, 5.957, 8.472], [1.922, 5.987, 6.432], [6.367, 7.039, 4.131], [4.165, 3.997, 2.081], [6.105, 7.87, 9.979], [3.633, 2.798, 10.095], [7.437, 0.629, 2.108], [10.6, 7.71, 1.671], [6.591, 5.402, 10.554], [0.528, 6.662, 4.118], [2.321, 2.374, 1.464], [7.918, 5.117, 3.678], [2.728, 0.514, 10.848], [3.525, 2.234, 4.01], [4.931, 4.89, 4.328], [3.386, 9.941, 8.917], [6.049, 10.155, 0.763], [8.752, 6.589, 8.215], [9.939, 0.231, 3.027], [7.411, 10.216, 9.054], [10.57, 7.561, 6.432], [1.77, 1.941, 6.009], [7.888, 9.039, 6.758], [3.031, 8.913, 0.445], [2.07, 6.166, 1.794], [10.349, 4.907, 2.521], [0.96, 0.037, 7.748], [4.818, 1.409, 1.943], [0.969, 2.536, 10.151], [7.971, 8.862, 2.58], [8.298, 2.907, 6.139], [4.488, 1.162, 8.198], [4.222, 7.055, 2.583], [9.575, 1.023, 9.836], [7.973, 6.765, 1.451], [9.302, 5.702, 10.605], [5.337, 9.328, 3.48], [5.718, 3.415, 8.462], [4.106, 4.356, 6.578], [0.995, 9.777, 10.041], [1.592, 0.164, 3.828], [10.021, 9.345, 8.458], [3.434, 10.862, 6.167], [4.034, 7.398, 5.161], [10.646, 2.191, 7.53], [5.849, 2.356, 5.44], [7.225, 0.672, 7.021], [8.997, 2.668, 3.169], [10.962, 9.202, 4.352], [1.532, 8.46, 7.832], [8.609, 9.276, 10.925], [2.501, 4.93, 4.281], [8.09, 4.127, 1.299], [10.619, 4.498, 5.812], [0.253, 6.084, 8.83], [10.598, 0.497, 5.536]], "Si": [[10.502, 7.751, 4.789], [0.549, 1.164, 6.671], [8.591, 1.117, 3.202], [5.423, 6.421, 9.989], [0.068, 10.793, 4.132], [2.346, 2.092, 10.845], [5.449, 4.7, 7.545], [6.967, 10.152, 7.446], [9.738, 5.626, 9.054], [3.704, 2.487, 2.315], [4.923, 7.829, 3.892], [4.96, 2.244, 9.307], [0.683, 9.629, 8.465], [8.919, 4.205, 2.714], [7.281, 1.732, 5.811], [4.088, 10.692, 7.631], [7.928, 5.466, 0.419], [2.601, 10.002, 10.358]]}}, "run_times": ["melt and quench on the learned potential PET-MAD-S 1.6, 6 runs (99 atoms): 3,460 to 7,322 s each on 4 vCPUs (AMD EPYC, Intel Xeon).", "r²SCAN+rVV10 relaxation in VASP, 6 runs (99 atoms): 212 to 810 s each on 16 vCPUs (AMD EPYC, Intel Xeon).", "r²SCAN response to a field in VASP, 4 runs (99 atoms): 563 to 975 s each on 16 vCPUs (AMD EPYC, Intel Xeon).", "r²SCAN+rVV10 force constants in VASP, 4 runs (99 atoms): 363 to 552 s each on 16 vCPUs (AMD EPYC, Intel Xeon).", "r²SCAN+rVV10 elastic constants in VASP, 6 runs (99 atoms): 612 to 950 s each on 16 vCPUs (AMD EPYC, Intel Xeon).", "HSE06 levels in VASP, 4 runs (99 atoms): 80 to 132 s each on 16 vCPUs (AMD EPYC, Intel Xeon).", "r²SCAN optical spectrum in VASP, 4 runs (99 atoms): 340 to 632 s each on 16 vCPUs (AMD EPYC, Intel Xeon)."]}